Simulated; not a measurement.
{"formula": "BaSi2O5", "space_group": "C2/c", "property": "point defect", "of": {"defect": "interstitial O"}, "method": {"name": "DD-RSH-CAM supercell at one k-point, with the atoms held where r²SCAN left them after a search in PBEsol, and corrected for its size", "program": "VASP 6.6.1, with our DFT code for the band gap and the permittivities, and pydefect 0.10.1 for the correction", "known_error": "This sort of defect wasn't checked systematically, but donors' levels deeper than 0.1 eV were 0.4 eV from measured ones on average, and anion vacancies' 0.2 eV."}, "notes": ["Charges from +2 to −2 were calculated, in a supercell of 96 atoms whose images lie 9.3 Å apart. There, at one mean-value k-point, away from Γ, VASP relaxed 16 defect structures with PBEsol, and then, with r²SCAN, the best at each charge that the defect held. A relaxation stops, often at its first step in the second functional, once it is predicted to gain under 4 meV more in the first or 8 meV in the second, and that gain is counted. One that runs out of steps may have up to 50 meV left. The size correction (after Kumagai and Oba) uses a static permittivity of 6.7 to 9.2 by axis.", "Each charge's spin was chosen at a k-point that splits degenerate levels, and in PBEsol unless another came close there, so a higher one may be the true one. Only its likeliest places were calculated, so a lower one may have been missed. Only the nearest neighbours are listed, so longer bonds may be left out.", "The remaining notes are on the crystal's structure and ground state.", "The gap in r²SCAN is typically 20 to 30% too narrow, by our tests."], "caution": "Some of these results are doubtful; see the notes after them.", "values": {"host_band_gap_eV": 9.13, "stable_charges": [2, 1, 0, -1, -2], "transition_levels": [{"charges": "+2/+1", "above_valence_band_eV": 1.95, "below_conduction_band_eV": 7.17}, {"charges": "+1/0", "above_valence_band_eV": 3.13, "below_conduction_band_eV": 5.99}, {"charges": "0/-1", "above_valence_band_eV": 5.01, "below_conduction_band_eV": 4.12}, {"charges": "-1/-2", "above_valence_band_eV": 5.24, "below_conduction_band_eV": 3.88}]}, "structure": {"cell": {"a": 23.231, "b": 4.657, "c": 13.655, "beta": 97.53}, "sites": [["Ba", "4a", 0, 0, 0], ["Ba", "8f", 0.1638, 0.4523, 0.4362], ["Si", "8f", 0.0664, 0.1069, 0.7711], ["Si", "8f", 0.1022, 0.4116, 0.1504], ["Si", "8f", 0.237, 0.3758, 0.1795], ["O", "4e", 0, 0.77, 0.25], ["O", "8f", 0.0705, 0.4665, 0.5498], ["O", "8f", 0.0693, 0.1217, 0.1807], ["O", "8f", 0.0864, 0.0064, 0.3789], ["O", "8f", 0.1077, 0.3792, 0.7476], ["O", "8f", 0.1687, 0.322, 0.1355], ["O", "8f", 0.2297, 0.0072, 0.9061], ["O", "8f", 0.2369, 0.4354, 0.7806]], "relaxed_in": "r²SCAN", "starting_structure": "a measured one from the Crystallography Open Database"}, "ground_state": {"method": "r²SCAN", "program": "our DFT code", "energy_above_hull_meV_per_atom": 0, "magnetic_order": "none"}, "notes_on_the_results": {"notes": ["VASP then ran DD-RSH-CAM on five of the defect's structures and on the perfect cell, with the atoms held. Those are the states that were stable in r²SCAN or might become so, and the hybrid hasn't tested any other charge. The valence-band top is the perfect cell's highest level, moved by r²SCAN's step from its k-point to the true top, and the gap of 9.1 eV is DD-RSH-CAM's by our DFT code. DD-RSH-CAM's share of exact exchange falls from 100% at short range to 38% at long range, which is the inverse of the crystal's electronic permittivity, and is half way between at 0.4 Å.", "As the Fermi level rises through the gap, the defect's charge goes from +2 to +1, then 0, then −1, then −2. (+2/+1) lies 1.95 eV above the valence-band top and 7.17 eV below the conduction-band bottom. (+1/0) lies 3.13 eV above the valence-band top and 5.99 eV below the conduction-band bottom. (0/−1) lies 5.01 eV above the valence-band top and 4.12 eV below the conduction-band bottom. (−1/−2) lies 5.24 eV above the valence-band top and 3.88 eV below the conduction-band bottom.", "Counting from the valence-band top, the study from r²SCAN's energies, in HSE06's gap of 6.6 eV, has (+2/+1) at 0.22 eV; (+1/0) at 1.39 eV; (0/−1) at 2.99 eV; (−1/−2) at 3.27 eV. That puts (+2/+1) 6.35 eV, (+1/0) 5.18 eV, (0/−1) 3.58 eV and (−1/−2) 3.30 eV below HSE06's conduction-band bottom.", "At a charge of −2, it has 2 Si at 1.76 Å and 1 Ba at 2.55 Å, and one O atom has moved 0.8 Å away from it. At a charge of −1, with one unpaired electron and 94% of the atoms' spin on two O, it has 1 Si at 1.70 Å. At a charge of 0, it has 1 O at 1.54 Å and 1 Si at 1.66 Å, and one O atom has moved 0.8 Å away from it. At a charge of +1, with one unpaired electron and 77% of the atoms' spin on one O, it has 1 O at 1.38 Å. At a charge of +2, it has 2 O at 1.44 to 1.47 Å, and 2 O atoms have moved 0.7 Å off their sites.", "At a charge of +1, DD-RSH-CAM leaves a force of 3.1 eV/Å, net of any in the perfect cell, on an atom, so that state might gain up to some tenths of an eV by relaxing.", "The charge −1 is stable by only 0.12 eV, which is within this method's error, so it may not be stable at all. In the study in r²SCAN, the last hole at a charge of +2 is bound hardly more deeply, if at all, than one that traps itself in the perfect crystal, which gains 1.19 eV with its self-interaction avoided. So it may belong or pass to the host, and that charge may not be stable. In our tests on nine oxides of Zn, Cd or main-group metals, DD-RSH-CAM's gap was always wider than the measured one, by 0.7 eV on average. So this gap may be too wide, and levels may lie nearer one edge or both than is given.", "Another form of this crystal is 5 meV per atom lower, so this one may be unstable to a distortion that this supercell can't hold."]}, "run_times": {"this_property": ["Our DFT code, r²SCAN DFPT permittivity and Born charges with their ground state (48 atoms, 15 k-points, further k-points of its own for the field's response): 22 s on 16 vCPUs (AMD EPYC 9R05).", "Our DFT code, RPA@r²SCAN dielectric matrix at one q-point with its ground state (48 atoms, 3 k-points, 3,055 empty bands, 100 eV screening cutoff): 7.0 min on 16 vCPUs (AMD EPYC).", "Our DFT code, DD-RSH-CAM single point (48 atoms, 10 k-points): 3.5 min on 32 vCPUs (AMD EPYC).", "Our DFT code, r²SCAN single point (48 atoms, 15 k-points): 13 s on 16 vCPUs (AMD EPYC).", "Our DFT code, HSE06 single point (48 atoms, 10 k-points): 2.6 min on 32 vCPUs (AMD EPYC).", "Our DFT code, r²SCAN single point with band energies (48 atoms, 48 k-points, bands at 4 k-points): 21 s on 16 vCPUs (AMD EPYC).", "Our DFT code, r²SCAN DFPT Γ-point phonons, permittivity and Born charges with their ground state (48 atoms, 15 k-points, further k-points of its own for the field's response): 2.3 min on 16 vCPUs (AMD EPYC).", "pydefect, finite-size charge corrections, 19 runs: 2 to 4 s each on 4 vCPUs, summing to 51 s.", "Its runs, timed or not, include those on the perfect crystal, and the semilocal search for the defect's structures."]}}